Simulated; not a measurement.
{"film": "amorphous GeSe", "gas": "H₂O", "method": "Plane-wave PAW DFT in VASP 6.6.1, at Γ, in fixed periodic cells with one neutral molecule or atom of the gas. The learned potential PET-MAD-S 1.6, with D3, proposed the sites and paths, and chose the optimiser's steps. Any structure here was then relaxed on r²SCAN+rVV10's own forces, with a cutoff of 400 eV and VASP's standard PAW datasets for most non-metals. Those settings also gave the vibrations, and leave multiple bonds such as N₂'s about 1% too long. Energies are single points at those structures, with more accurate datasets and a cutoff of 600 eV, in r²SCAN+rVV10, rev-vdW-DF2, PBE0-D3(BJ) and r²SCAN. The last lacks long-range dispersion, and any of them may prefer another site or path than the first's. Spin is assumed to be absent. Energies have no zero-point or thermal term, unless they say so.", "cells": "The film is modelled by 6 periodic cells, with no surface, which were chosen from 10 for a low energy and a wide gap. First a learned NEP potential quenched them from the melt at a median of about 0.5 K/ps under 0.3 GPa, and the learned PET-MAD-S 1.6 annealed those. r²SCAN, in an earlier build of our DFT code, then aged each by keeping whichever of over 100 local disturbances lowered it, and r²SCAN+rVV10 relaxed it to zero stress. This case tried 5 of them, with their atoms relaxed again in VASP.", "check_against_measurements": "This case has no verdict of its own. r²SCAN+rVV10's medians, with zero-point energy, were compared with measurements by marks that were set beforehand. For He, Ne, H₂, O₂, Ar and N₂ in plain, melt-quenched amorphous SiO₂ they're 0.07 eV from silica glass's heats of solution on average, and five bind too strongly. That passes the mark of 0.1 eV, but is 64% of their mean size, so it shows little more than that they're small. SiO₂ of ordinary density that was built by bond switching does the same.", "known_errors": "These are in r²SCAN+rVV10, with percentages of the values' mean size. A case's cells scatter by 0.12 eV (33%) on average, as a standard deviation, so a median of five is itself rough. In cells of 22 films, nearly all of light elements, eight k-points, relaxing at the final settings, or single points in a second code (our DFT code) each moved the value by at most 0.006 eV (under 2%) on average, as did eight copies of the cell with one molecule, in the learned potential. A harder search from another seed found a site more than 0.05 eV lower in 1 of 30 cells, by 0.38 eV (57% of that one).", "film_alone": {"atoms_in_a_cell": {"Ge": 52, "Se": 52}, "density_g_per_cm3": 4.74, "median_gap_at_Γ_eV": {"r²SCAN+rVV10": 0.9, "rev-vdW-DF2": 0.73, "PBE0-D3(BJ)": 1.92, "r²SCAN": 0.91}}, "definitions": "A cell's energy of solution is that of moving one molecule or atom from the vacuum to the lowest site found in that cell, and is negative where it binds. The gas has to stay whole, with no new covalent bond, though it may bind to a metal's ion, and H₂O, NH₃, HF and H₂ to any cation. The potential relaxed it from dozens of starts in each cell, and r²SCAN+rVV10 from the lowest few of those. A real film also has rare sites that cells so small lack, which could hold the first of a gas more tightly. The gas's vibrations are harmonic, with the film held. One whose force constant is negative or under 0.05 eV/Å² is listed as soft, and is raised to that wherever it's used. The film's strain energy is that of its atoms as they stand, with the gas taken away, minus the relaxed film's. Two of the film's atoms count as bonded up to 0.33 Å beyond their covalent radii's sum, but not a metal to a metal, Si or Ge, nor two cations that only share an edge. A bond is listed as broken or made only if their distance also changes by more than 0.5 Å.", "cells_with_a_value": 5, "free_gas_in_r²SCAN+rVV10": {"bonds_Å": [0.964, 0.965], "wavenumbers_per_cm": [1610, 3790, 3910]}, "median_energy_of_solution_eV": {"r²SCAN+rVV10": -0.54, "rev-vdW-DF2": -0.46, "PBE0-D3(BJ)": -0.49, "r²SCAN": -0.33}, "methods_with_dispersion_agree": {"on_the_sign": true, "spread_eV": 0.08, "as_a_percent_of_r²SCAN+rVV10's": 15}, "r²SCAN+rVV10's_median_with_the_gas's_zero-point_energy_eV": -0.47, "by_cell": {"cell 1": {"energy_above_the_free_gas_eV": {"r²SCAN+rVV10": -0.67, "rev-vdW-DF2": -0.6, "PBE0-D3(BJ)": -0.62, "r²SCAN": -0.47}, "r²SCAN+rVV10": {"zero-point_energy_above_the_free_gas's_eV": 0.05, "gas's_wavenumbers_per_cm": [80, 80, 110, 160, 310, 370, 1580, 3680, 3790], "gas's_bonds_Å": [0.97, 0.972], "nearest_contacts_Å": "O···Ge 3.01, O···Ge 3.05, H···Se 3.08, H···Se 3.16, H···Se 3.18, H···Se 3.27", "gas's_Bader_charge": -0.02, "from_its_centre_to_the_untouched_film's_nearest_atom_Å": 3.1, "film's_largest_move_Å": "Se 0.09", "film's_strain_energy_eV": 0.03, "film's_bonds_changed": "none", "gas's_atoms_from_its_centre_Å": "O -0.04 -0.03 0.05; H 0.26 -0.45 -0.77; H 0.30 0.88 0.00", "film's_atoms_within_4_Å_of_that_centre": "Ge 1.87 -1.39 1.94; Ge -0.54 -1.08 2.86; Se -2.05 -2.44 -1.19; Se 3.24 0.39 1.11; Se 2.09 -3.03 0.19; Se -1.84 2.81 1.55; Se -3.55 -0.52 1.55"}}, "cell 2": {"energy_above_the_free_gas_eV": {"r²SCAN+rVV10": -0.49, "rev-vdW-DF2": -0.36, "PBE0-D3(BJ)": -0.46, "r²SCAN": -0.28}, "r²SCAN+rVV10": {"zero-point_energy_above_the_free_gas's_eV": 0.08, "gas's_wavenumbers_per_cm": [170, 200, 280, 380, 620, 750, 1550, 3120, 3570], "gas's_bonds_Å": [0.979, 0.998], "nearest_contacts_Å": "H···Se 2.17, O···Ge 2.24, H···Se 2.70, H···Se 2.76, H···Se 2.97, H···Ge 2.99", "gas's_Bader_charge": -0.05, "from_its_centre_to_the_untouched_film's_nearest_atom_Å": 2.63, "film's_largest_move_Å": "Ge 0.36", "film's_strain_energy_eV": 0.41, "film's_bonds_changed": "none", "gas's_atoms_from_its_centre_Å": "O -0.05 0.01 -0.04; H 0.83 -0.36 -0.27; H -0.03 0.17 0.94", "film's_atoms_within_4_Å_of_that_centre": "Ge -0.52 1.85 -1.23; Se 1.03 0.65 -2.77; Se -0.60 0.45 3.02; Se 2.28 2.02 1.11; Se -1.55 -2.05 -2.07; Ge -0.71 -3.13 1.00; Ge -2.96 1.64 -0.58; Ge -2.63 1.24 1.96; Ge 0.57 3.56 0.26; Se 2.46 -2.28 -1.40; Se 2.77 -1.56 2.16; Ge 1.87 -3.30 0.78"}}, "cell 3": {"energy_above_the_free_gas_eV": {"r²SCAN+rVV10": -0.54, "rev-vdW-DF2": -0.53, "PBE0-D3(BJ)": -0.49, "r²SCAN": -0.34}, "r²SCAN+rVV10": {"zero-point_energy_above_the_free_gas's_eV": 0.07, "gas's_wavenumbers_per_cm": [90, 140, 180, 300, 390, 540, 1570, 3460, 3750], "gas's_bonds_Å": [0.971, 0.982], "nearest_contacts_Å": "H···Se 2.36, O···Ge 2.55, H···Se 2.88, O···Ge 3.09, H···Se 3.26, H···Se 3.42", "gas's_Bader_charge": -0.03, "from_its_centre_to_the_untouched_film's_nearest_atom_Å": 2.83, "film's_largest_move_Å": "Ge 0.27", "film's_strain_energy_eV": 0.12, "film's_bonds_changed": "none", "gas's_atoms_from_its_centre_Å": "O -0.07 0.00 0.00; H 0.49 0.41 -0.68; H 0.55 -0.40 0.66", "film's_atoms_within_4_Å_of_that_centre": "Ge -1.71 -1.68 -0.99; Ge -2.10 1.62 1.66; Se -0.33 -1.04 -3.02; Se 2.26 -1.16 2.08; Se -1.64 -2.06 2.41; Se 0.03 -3.66 -0.58; Se 3.06 -1.81 -1.18"}}, "cell 4": {"energy_above_the_free_gas_eV": {"r²SCAN+rVV10": -0.49, "rev-vdW-DF2": -0.26, "PBE0-D3(BJ)": -0.52, "r²SCAN": -0.28}, "r²SCAN+rVV10": {"zero-point_energy_above_the_free_gas's_eV": 0.07, "gas's_wavenumbers_per_cm": [180, 210, 330, 380, 590, 810, 1490, 2860, 3560], "gas's_bonds_Å": [0.98, 1.012], "nearest_contacts_Å": "O···Ge 2.00, H···Se 2.17, H···Se 2.69, H···Se 2.84, O···Se 3.21, H···Ge 3.23", "gas's_Bader_charge": -0.02, "from_its_centre_to_the_untouched_film's_nearest_atom_Å": 1.11, "film's_largest_move_Å": "Ge 1.02", "film's_strain_energy_eV": 0.7, "part_of_that_which_stays_once_the_film_is_relaxed_without_the_gas_eV": 0.39, "film's_bonds_changed": "none", "gas's_atoms_from_its_centre_Å": "O -0.03 0.06 0.00; H 0.86 -0.15 0.44; H -0.42 -0.77 -0.36", "film's_atoms_within_4_Å_of_that_centre": "Ge 0.01 1.74 -1.09; Se 2.76 -0.09 1.48; Se -1.51 1.02 2.67; Ge 0.56 0.45 -3.19; Se 0.09 -3.20 0.68; Se 1.03 3.17 0.45; Se -3.22 -0.99 0.03; Se -2.14 2.59 -0.94; Se 1.70 -1.61 -2.82; Ge -3.49 1.35 1.04; Ge 3.19 2.16 0.63"}}, "cell 5": {"energy_above_the_free_gas_eV": {"r²SCAN+rVV10": -0.54, "rev-vdW-DF2": -0.46, "PBE0-D3(BJ)": -0.49, "r²SCAN": -0.33}, "r²SCAN+rVV10": {"zero-point_energy_above_the_free_gas's_eV": 0.06, "gas's_wavenumbers_per_cm": [110, 150, 180, 250, 350, 430, 1570, 3610, 3700], "gas's_bonds_Å": [0.973, 0.976], "nearest_contacts_Å": "H···Se 2.56, H···Se 2.62, H···Se 2.80, O···Ge 2.89, O···Se 3.12, H···Se 3.16", "gas's_Bader_charge": -0.05, "from_its_centre_to_the_untouched_film's_nearest_atom_Å": 2.92, "film's_largest_move_Å": "Se 0.29", "film's_strain_energy_eV": 0.1, "film's_bonds_changed": "none", "gas's_atoms_from_its_centre_Å": "O 0.00 -0.03 0.06; H -0.74 0.06 -0.57; H 0.74 0.41 -0.39", "film's_atoms_within_4_Å_of_that_centre": "Ge 0.22 0.71 2.85; Se 3.12 -0.46 0.26; Se -1.93 -0.50 2.47; Ge 2.03 -1.06 2.33; Se -1.39 3.02 0.31; Se -1.51 -0.06 -3.01; Ge 0.45 -2.92 1.79; Se 1.16 2.40 -2.31; Se 0.08 -3.51 -0.64"}}}, "run_times": ["r²SCAN+rVV10 relaxation and vibrations of the free gas, in VASP (3 atoms): 507 s on 16 vCPUs (Intel Xeon).", "single points in r²SCAN+rVV10, then rev-vdW-DF2, then r²SCAN, then PBE0-D3(BJ), in VASP, 16 runs (3 to 107 atoms): 158 to 11,689 s each on 16 vCPUs (AMD EPYC, Intel Xeon).", "r²SCAN+rVV10 relaxation of the film alone, in VASP, 12 runs (104 atoms): 705 to 4,516 s each on 16 vCPUs (AMD EPYC, Intel Xeon).", "the search for sites and paths with the learned potential PET-MAD-S 1.6, 5 runs (107 atoms): 2,584 to 9,682 s each on 16 vCPUs (AMD EPYC, Intel Xeon).", "r²SCAN+rVV10 relaxation of the gas at a site, in VASP, 19 runs (107 atoms): 730 to 2,692 s each on 16 vCPUs (AMD EPYC, Intel Xeon).", "r²SCAN+rVV10 search for the saddle at a top, in VASP, 53 runs (107 atoms): 1,186 to 19,820 s each on 16 vCPUs (AMD EPYC, Intel Xeon).", "r²SCAN+rVV10 relaxations from both sides of the highest top, in VASP, 5 runs (107 atoms): 3,522 to 8,777 s each on 16 vCPUs (AMD EPYC, Intel Xeon).", "single points in r²SCAN+rVV10, in VASP, 10 runs (104 atoms): 1,272 to 2,159 s each on 16 vCPUs (AMD EPYC, Intel Xeon).", "r²SCAN+rVV10 vibrations of the gas in the held film, in VASP, 10 runs (107 atoms): 3,256 to 7,835 s each on 16 vCPUs (AMD EPYC, Intel Xeon)."]}